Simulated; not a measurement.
{"formula": "Na2Ti2As2O", "space_group": "I4/mmm", "property": "relaxed structure and ground state", "method": {"name": "r²SCAN+D4", "program": "dft", "in_general": "The crystal is relaxed with density functional theory in a plane-wave PAW code, using r²SCAN+D4, with spin. That is r²SCAN, a meta-GGA functional, with the D4 correction for dispersion forces. DFT starts from a learned potential's guess (PET-MAD or PET-OMat) where that lies near the starting structure, and from the starting structure too where the guess goes far. A few collinear magnetic orders are tried wherever a moment survives, and the relaxation keeps the starting symmetry unless such an order lowers it. All this is at 0 K, for perfectly ordered crystals, without zero-point energy, spin–orbit coupling or a Hubbard U. D4 adds an attraction between pairs of atoms, whose strength goes by their elements, their numbers of neighbours and their estimated charges, and a term for triples. For many elements the pairs' strength can change abruptly with the number of neighbours, which put steps of up to 40 meV per atom in the energies of their measured crystals as we scaled the cells. Such steps turned up with Be, Na, Mg, K, Ca, Cr, Mn, Fe, Co, Ni, Rb, Sr, Tc, Ru, Pd, In, Sn, Cs, Ba, Eu, Re, Os, Tl and Pb, though seldom with some of them. Smaller ones, of up to about 7 meV per atom, also turned up with some of the other elements, most often Mo and W."}, "notes": ["The dispersion term of r²SCAN+D4 can change abruptly with an atom's number of neighbours. As we scaled measured crystals' cells, this put steps of up to 18 meV per atom in the energies of some with Na. We didn't check this crystal or its elements' references for such a step. One could make its cell and energy wrong."], "caution": "Some of these results are doubtful; see the notes after them.", "values": {"volume_Å3_per_atom": 17.81, "density_g_per_cm3": 4.1, "formation_energy_eV_per_atom": -1.444, "band_gap_eV": 0.18, "least_direct_gap_eV": 0.32, "magnetic_order": "antiferromagnetic", "net_spin_moment_μB_per_formula_unit": 0.0, "largest_atomic_spin_moment_μB": 0.48}, "structure": {"cell": {"a": 4.057, "c": 15.148}, "sites": [["Na", "4e", 0, 0, 0.1814], ["Ti", "4c", 0, 0.5, 0], ["As", "4e", 0, 0, 0.3813], ["O", "2a", 0, 0, 0]], "relaxed_in": "r²SCAN+D4", "starting_structure": "a calculated one from the Materials Project", "before_relaxation": {"space_group": "I4/mmm", "cell": {"a": 4.07, "c": 15.477}, "sites": [["Na", "4e", 0, 0, 0.182], ["Ti", "4c", 0, 0.5, 0], ["As", "4e", 0, 0, 0.3825], ["O", "2a", 0, 0, 0]]}}, "notes_on_the_results": {"notes": ["Relaxed Na₂Ti₂As₂O: space group I4/mmm, 7 atoms in the primitive cell, 17.81 Å³ per atom, 4.10 g/cm³", "Neighbours: Na has 1 O at 2.75 Å and 5 As (4 at 3.02 and 1 at 3.03 Å) [NaOAs₅ octahedron, angles 72 to 108°]. Ti has 2 O at 2.03 Å (180° apart), 4 As at 2.71 Å and 4 Ti at 2.87 Å [TiO₂As₄ octahedron, angles 83 to 97°]. As has 4 Ti at 2.71 Å and 5 Na (4 at 3.02 and 1 at 3.03 Å). O has 4 Ti at 2.03 Å and 2 Na at 2.75 Å. The shortest Na–Ti distance is 3.42 Å and Na–Na 3.54 Å.", "Formation energy: −1.444 eV per atom, from bcc Na (space group Im-3m), ω-Ti (space group P6/mmm; r²SCAN+D4 puts this form 18 meV per atom lower than hcp Ti), grey As (space group R-3m) and O₂ molecules.", "Magnetism: antiferromagnetic, with no net moment. Spins are opposed in half of the Ti–Ti pairs at 2.87 Å and in half at 4.06 Å. The pairs that O bridges at over 140° are Ti–O–Ti at 4.06 Å (180°), all opposed. The moments within atomic spheres, whose radii are about 0.4 of each atom's shortest bond and so grow with it, are Ti ±0.48; As ±0.05 and 0.00 μB.", "This is the lowest state found from nine collinear starts. On the structure relaxed from parallel spins, rougher runs with fewer k-points give the states these energies in meV per Ti, by the share of Ti–Ti pairs that are opposed: this order (half at 2.87 Å, half at 4.06 Å and half at 7.56 Å), −14.2; parallel, 0; none at 2.87 Å, none at 4.06 Å and all at 7.56 Å, +0.4; all at 2.87 Å, none at 4.06 Å and none at 7.56 Å (0.2 μB on Ti), +17.3; half at 2.87 Å, all at 4.06 Å and none at 7.56 Å (0.2 μB on Ti), +34. With each relaxed and with the full k-points, this state lies 21 meV per Ti below parallel spins. The list leaves out further states, from 0.0 up.", "This order shifts atoms by up to 0.03 Å, which is averaged out in the structure above.", "Band gap (r²SCAN+D4): 0.18 eV, indirect. The least direct gap is 0.32 eV. That is in the zone of the magnetic cell, which is 4 times as large as the crystal's primitive cell and folds its bands."]}, "run_times": {"this_calculation": ["The learned potential PET-MAD, first guess at the structure, which DFT may not use (7 atoms): 23 s on 4 vCPUs (AMD EPYC).", "r²SCAN+D4 single point, 8 runs: from 6 s (7 atoms, 64 k-points, spin-polarised) to 24 s (7 atoms, 800 k-points, spin-polarised) on 4 vCPUs, summing to 1.8 min.", "r²SCAN+D4 single point, 7 runs (spin-polarised): from 5 s (14 atoms, 144 k-points, light settings) to 28 s (28 atoms, 72 k-points, light settings) on 16 vCPUs, summing to 99 s.", "r²SCAN+D4 relaxation, 4 runs (spin-polarised): from 14 s (28 atoms, 40 k-points, 5 steps) to 18 s (7 atoms, 800 k-points, 4 steps) on 16 vCPUs, summing to 65 s.", "r²SCAN+D4 single point with band energies, 3 runs (28 atoms, 100 k-points, spin-polarised): from 26 s (bands at 30 k-points) to 86 s (bands at 53 k-points) on 16 vCPUs, summing to 2.6 min.", "Together these used 94 vCPU-minutes."]}}